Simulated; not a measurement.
{"formula": "La6GeSb5", "space_group": "C2/m", "property": "Mössbauer parameters", "of": {"nucleus": "121Sb"}, "method": {"name": "r²SCAN+rVV10", "program": "dft", "known_error": "In our tests its isomer shifts missed 16 measured ones by 0.5 mm/s on average, and its quadrupole couplings missed 83 measured ones of various elements, three of them Sb's, by 10% in the median."}, "notes": ["The parameters are for atoms at rest. Velocities are for the γ ray of 37.13 keV. The coupling is eQVzz, for the ground level's tabulated quadrupole moment Q of −543 mb (Stone, IAEA, INDC(NDS)-0833, 2021). A site's number counts its element's sites in the structure's order.", "The isomer shift is against InSb, from the density at the nucleus by a straight line that is fitted to the measured shifts of 16 sites. In our tests that line put InSb itself at +0.47 mm/s, and not at zero. How well it ranks similar crystals hasn't been tested.", "Spin–orbit coupling is left out, which can move the gradients at and beside Sb. In our tests it moved some heavy elements' by next to nothing, and Bi's in Bi₂Se₃ by over half."], "caution": "Some of these results are doubtful; see the notes after them.", "structure": {"cell": {"a": 7.947, "b": 13.743, "c": 7.937, "beta": 109.6}, "sites": [["La", "4i", 0.2434, 0, 0.7534], ["La", "8j", 0.2443, 0.1629, 0.2443], ["Ge", "2a", 0, 0, 0], ["Sb", "2d", 0, 0.5, 0.5], ["Sb", "4g", 0, 0.334, 0], ["Sb", "4h", 0, 0.1704, 0.5]], "relaxed_in": "r²SCAN+rVV10", "starting_structure": "a calculated one from the Alexandria database"}, "values": {"sites": {"Sb1": {"isomer_shift_mm_per_s": 0.87, "quadrupole_coupling_mm_per_s": -1.58, "Vzz_1e21_V_per_m2": 3.6, "asymmetry": 0.29, "Vzz_axis": "towards a neighbouring La"}, "Sb2": {"isomer_shift_mm_per_s": 0.92, "quadrupole_coupling_mm_per_s": 0.12}, "Sb3": {"isomer_shift_mm_per_s": 0.87, "quadrupole_coupling_mm_per_s": 0.78, "Vzz_1e21_V_per_m2": -1.79, "asymmetry": 0.07, "Vzz_axis": "towards a neighbouring La"}}, "mean_isomer_shift_mm_per_s": 0.89}, "ground_state": {"method": "r²SCAN+rVV10", "program": "dft", "energy_above_hull_meV_per_atom": 55, "magnetic_order": "none"}, "notes_on_the_results": {"notes": ["At Sb1, a coarser mesh of k-points changes the quadrupole coupling by 0.09 mm/s.", "At Sb2, a coarser mesh of k-points changes the quadrupole coupling by 0.10 mm/s.", "So its gradient, in 10²¹ V/m², isn't given as a value: Vzz = −0.27 at 54° to its shortest bond (to La) and η = 0.45.", "At Sb3, a coarser mesh of k-points changes the quadrupole coupling by 0.12 mm/s.", "By Löwdin's projections, Sb1's valence shell holds 1.55 s and 3.86 p electrons, of which the p orbital along the axis of Vzz holds 1.28 electrons, and the two across it 1.29 each on average; Sb2's valence shell holds 1.55 s and 3.87 p electrons, of which the p orbital along the axis of Vzz holds 1.30 electrons, and the two across it 1.29 each on average; Sb3's valence shell holds 1.56 s and 3.86 p electrons, of which the p orbital along the axis of Vzz holds 1.30 electrons, and the two across it 1.28 each on average. These counts move charge from anions to cations, so they compare only between sites with like neighbours, and to about 0.03 electron. In our tests an imbalance of under 0.2 electron followed the gradient poorly. In a few test crystals an s electron was worth about −19 mm/s of shift, and a p electron +1."]}, "run_times": {"this_property": ["r²SCAN+rVV10 single point with electric field gradients, 2 runs (12 atoms): 23 s (240 k-points) and 39 s (8×8×8 k-mesh) on 16 vCPUs (AMD EPYC).", "r²SCAN+rVV10 single point (12 atoms, 240 k-points): 32 s on 16 vCPUs (AMD EPYC).", "Together these used 25 vCPU-minutes."]}}